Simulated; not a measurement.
{"formula": "V3ZnC", "space_group": "Cmcm", "property": "relaxed structure and formation energy", "method": {"name": "r²SCAN", "program": "dft", "known_error": "On magnetic metals in our tests, it missed measured formation enthalpies by 0.08 eV per atom and volumes by 2% on average. Its competing phases and elements may have used any of our builds. Put on one zero, their energies agreed within 0.13 meV per atom in nine of ten, but about one magnetic run in fifty ended in another state."}, "notes": ["A learned potential took the relaxation's first steps, and DFT finished it. No distortion of lower symmetry was looked for, except any that an order of spins or orbitals brings, so the crystal may be unstable against one.", "In our tests the cohesive energies of 22 transition metals missed by 0.4 eV per atom on average, and a compound carries its elements' errors in proportion.", "The states at the Fermi level are averaged over about 0.1 eV.", "A label such as V1 counts that element's sites, in the structure's order.", "The formation energy is relative to bcc V, hcp Zn and graphite.", "Our list of phases has no other structure of this formula, so none was compared."], "caution": "Some of these results are doubtful; see the notes after them.", "structure": {"cell": {"a": 2.883, "b": 10.168, "c": 8.144}, "sites": [["V", "4c", 0, 0.0353, 0.25], ["V", "8f", 0, 0.369, 0.0301], ["Zn", "4c", 0, 0.7512, 0.25], ["C", "4a", 0, 0, 0]], "relaxed_in": "r²SCAN", "before_relaxation": {"source": "a calculated one from the Alexandria database", "space_group": "Cmcm", "cell": {"a": 2.911, "b": 10.265, "c": 8.173}, "sites": [["V", "4c", 0, 0.0344, 0.25], ["V", "8f", 0, 0.3704, 0.0306], ["Zn", "4c", 0, 0.7502, 0.25], ["C", "4a", 0, 0, 0]]}}, "values": {"formation_energy_eV_per_atom": -0.328, "energy_above_hull_meV_per_atom": 60, "cohesive_energy_eV_per_atom": 4.95, "band_gap_eV": 0.0, "states_at_fermi_level_per_eV_per_atom": 0.63, "unenhanced_sommerfeld_coefficient_mJ_per_K2_per_mol_of_atoms": 1.49, "density_g_per_cm3": 6.41, "volume_Å3_per_atom": 11.94, "magnetic_order": "antiferromagnetic", "kind_of_order_is_decided_in_this_method": false, "net_moment_μB_per_formula_unit": 0.0, "dimensions_of_bonding": 3, "is_polar": false, "nearest_neighbours_Å": {"V–C": 1.98, "V–Zn": 2.59}, "neighbours": {"V1": "2 C at 2.07 Å (160° apart), 3 Zn (2 at 2.63 and 1 at 2.89 Å) and 10 V (4 at 2.85, 4 at 2.87 and 2 at 2.88 Å)", "V2": "2 C at 1.98 Å (94° apart), 3 Zn at 2.59 Å and 9 V at 2.71 to 2.88 Å", "Zn": "9 V (6 at 2.59, 2 at 2.63 and 1 at 2.89 Å) and 2 Zn at 2.88 Å", "C": "6 V (4 at 1.98 and 2 at 2.07 Å) [CV₆ octahedron, angles 86 to 94°]"}, "lowest_mixture_of_other_formulas": [{"formula": "V2C", "space_group": "Pnma", "share_of_atoms": 0.6, "formation_energy_eV_per_atom": -0.572, "structure_is_by_analogy": true}, {"formula": "V2Zn3", "space_group": "I4/mmm", "share_of_atoms": 0.333, "formation_energy_eV_per_atom": -0.134, "structure_is_from": "Alexandria"}, {"formula": "V", "share_of_atoms": 0.067}], "energy_above_that_mixture_meV_per_atom": 60}, "notes_on_the_results": {"notes": ["The hull is built from a list of measured and predicted phases of these elements, in the same method. Most of those were relaxed by a learned potential and then loosely by DFT, which in a few left the potential's cell as it was. Where a further search of such a phase's structure and magnetic order ended lower and lowers the hull, that result counts.", "The V₂C in the mixture lies 9 meV per atom below a measured form, which is in space group Pbcn (COD 1533881).", "The magnetic order is undecided, since the lowest states are too close to rank with confidence. DFT often gives a metal weak moments that the real one lacks, so this one's may not be real."]}, "run_times": {"relaxation_and_ground_state": ["The learned potential PET-OMat, first guess at the structure, which DFT may not use (10 atoms): 9 s on 4 vCPUs (AMD EPYC).", "r²SCAN single point, 8 runs (10 atoms): from 10 s (96 k-points, spin-polarised) to 33 s (288 k-points, spin-polarised, light settings) on 4 vCPUs (AMD EPYC), summing to 2.7 min.", "r²SCAN single point, 6 runs (spin-polarised): from 12 s (20 atoms, 144 k-points, light settings) to 35 s (20 atoms, 400 k-points) on 16 vCPUs (AMD EPYC), summing to 1.9 min.", "r²SCAN relaxation, 4 runs: from 11 s (10 atoms, 432 k-points, 5 steps) to 76 s (20 atoms, 400 k-points, spin-polarised, 6 steps) on 16 vCPUs (AMD EPYC), summing to 2.6 min.", "r²SCAN single point with band energies (20 atoms, 400 k-points, bands at 309 k-points, spin-polarised): 71 s on 16 vCPUs (AMD EPYC).", "Together these used 1.7 vCPU-hours."]}}